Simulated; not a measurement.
{"formula": "Y2MgRh4Sn3", "space_group": "P-4m2", "property": "relaxed structure and formation energy", "method": {"name": "r²SCAN", "program": "dft", "known_error": "On alloys and other crystals with few anions or none in our tests, it missed measured formation enthalpies by 0.05 eV per atom and volumes by 1.5% on average. Its competing phases and elements may have used any of our builds. Put on one zero, their energies agreed within 0.13 meV per atom in nine of ten, but about one magnetic run in fifty ended in another state."}, "notes": ["The values with spin–orbit coupling rest on a further run, with no atom moved. All the others leave it out.", "The hull is built from a list of measured and predicted phases of these elements, in the same method. Most of those were relaxed by a learned potential and then loosely by DFT, which in a few left the potential's cell as it was.", "In our tests the cohesive energies of 22 transition metals missed by 0.4 eV per atom on average, and a compound carries its elements' errors in proportion.", "The states at the Fermi level are averaged over about 0.1 eV.", "A label such as Rh1 counts that element's sites, in the structure's order.", "The formation energy is relative to hcp Y (ferromagnetic in r²SCAN, unlike the real metal; the moments lower that metal by about 40 meV per Y atom), hcp Mg, fcc Rh and grey Sn.", "Our list of phases has no other structure of this formula, so none was compared.", "r²SCAN puts grey tin, the reference for Sn, about 0.1 eV per atom too far below white tin, the metal (against the real difference in Mehl et al., arXiv:2010.07168). So a metal's formation energy can be about 0.1 eV too high for each Sn atom, as our fit to measured intermetallics also finds, with a wide scatter. That changes its energy above the hull only where elemental Sn is a competing phase."], "structure": {"cell": {"a": 4.245, "c": 11.298}, "sites": [["Y", "2g", 0, 0.5, 0.2491], ["Mg", "1a", 0, 0, 0], ["Rh", "1c", 0.5, 0.5, 0.5], ["Rh", "1d", 0, 0, 0.5], ["Rh", "2g", 0, 0.5, 0.858], ["Sn", "1b", 0.5, 0.5, 0], ["Sn", "2g", 0, 0.5, 0.6307]], "relaxed_in": "r²SCAN", "before_relaxation": {"source": "a guess, made by putting other elements into a known structure and scaling its cell", "space_group": "P-4m2", "cell": {"a": 4.331, "c": 10.988}, "sites": [["Y", "2g", 0, 0.5, 0.2538], ["Mg", "1a", 0, 0, 0], ["Rh", "1c", 0.5, 0.5, 0.5], ["Rh", "1d", 0, 0, 0.5], ["Rh", "2g", 0, 0.5, 0.8583], ["Sn", "1b", 0.5, 0.5, 0], ["Sn", "2g", 0, 0.5, 0.6246]]}}, "values": {"formation_energy_eV_per_atom": -0.709, "energy_above_hull_meV_per_atom": 128, "cohesive_energy_eV_per_atom": 4.86, "band_gap_eV": 0.0, "states_at_fermi_level_per_eV_per_atom": 0.56, "unenhanced_sommerfeld_coefficient_mJ_per_K2_per_mol_of_atoms": 1.32, "density_g_per_cm3": 7.91, "volume_Å3_per_atom": 20.36, "magnetic_order": "none", "formation_energy_with_spin_orbit_eV_per_atom": -0.707, "band_gap_with_spin_orbit_eV": 0.0, "states_at_fermi_level_with_spin_orbit_per_eV_per_atom": 0.56, "dimensions_of_bonding": 3, "is_polar": false, "nearest_neighbours_Å": {"Rh–Sn": 2.57, "Mg–Rh": 2.66, "Y–Rh": 3.24}, "neighbours": {"Y": "8 Rh (4 at 3.24 and 4 at 3.54 Å), 6 Sn (4 at 3.29 and 2 at 3.52 Å) and 2 Mg at 3.52 Å", "Mg": "4 Rh at 2.66 Å, 4 Sn at 3.00 Å and 4 Y at 3.52 Å [distorted cuboctahedron]", "Rh1 and Rh2": "4 Sn at 2.59 Å, 4 Rh at 3.00 Å and 4 Y at 3.54 Å", "Rh3": "3 Sn (1 at 2.57 and 2 at 2.66 Å), 2 Mg at 2.66 Å and 4 Y at 3.24 Å", "Sn1": "4 Rh at 2.66 Å, 4 Mg at 3.00 Å and 4 Y at 3.52 Å [distorted cuboctahedron]", "Sn2": "5 Rh (1 at 2.57 and 4 at 2.59 Å) and 4 Y at 3.29 Å"}, "lowest_mixture_of_other_formulas": [{"formula": "YRhSn", "space_group": "P-62m", "share_of_atoms": 0.6, "formation_energy_eV_per_atom": -0.951, "structure_is_from": "the Materials Project"}, {"formula": "MgRh2Sn", "space_group": "Fm-3m", "share_of_atoms": 0.4, "formation_energy_eV_per_atom": -0.668, "structure_is_from": "the Materials Project"}], "energy_above_that_mixture_meV_per_atom": 128}, "notes_on_the_results": {"notes": ["DFT reaches this structure both by itself and after a learned potential has taken the relaxation's first steps. No distortion of lower symmetry was looked for, except any that an order of spins or orbitals brings, so the crystal may be unstable against one.", "No lower state came from starting with parallel or opposed spins."]}, "run_times": {"relaxation_and_ground_state": ["The learned potential PET-MAD, first guess at the structure, which DFT may not use (10 atoms): 11 s on 4 vCPUs (AMD EPYC).", "r²SCAN single point, 12 runs: from 14 s (10 atoms, 144 k-points, light settings) to 45 s (20 atoms, 72 k-points, spin-polarised, light settings) on 4 vCPUs (AMD EPYC), summing to 5.0 min.", "r²SCAN single point (20 atoms, 72 k-points, spin-polarised, light settings): 23 s on 16 vCPUs (AMD EPYC).", "r²SCAN relaxation (10 atoms, 196 k-points, 6 steps): 17 s on 16 vCPUs (AMD EPYC).", "r²SCAN relaxation (10 atoms, 100 k-points, 5 steps): 20 s on 4 vCPUs (AMD EPYC).", "r²SCAN single point with band energies (10 atoms, 256 k-points, bands at 121 k-points): 19 s on 16 vCPUs (AMD EPYC).", "r²SCAN single point with density of states (10 atoms, 147 k-points, 1,176-point k-mesh for the density of states): 16 s on 16 vCPUs (AMD EPYC).", "r²SCAN+SOC single point with density of states (10 atoms, 147 k-points, 1,176-point k-mesh for the density of states): 43 s on 16 vCPUs (AMD EPYC).", "Together these used 53 vCPU-minutes."]}}